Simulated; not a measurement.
{"material": "amorphous Ta₇₀Si₂₁La₉ oxide", "family": "optical oxide films and glasses", "design": {"base": "Ta", "second": "Si", "second_percent": 21, "third": "La", "third_percent": 9, "fourth": null, "fourth_percent": 0}, "nominal_atomic_percent": {"La": 2.72, "O": 69.74, "Si": 6.35, "Ta": 21.18}, "method": "One cell of this glass, which learned potentials quenched from the melt and DFT then relaxed. One cell's values scatter about the glass's. Springs kept the hot anions from pairing. So fast a quench leaves more disorder than a real glass has, and the composition may really crystallise or unmix. VASP then calculated the cells in r²SCAN+rVV10 at one k-point, without spin. A cell counts as relaxed if no force is over 0.15 eV/Å. A learned potential proposes how the ions follow a strain or a field, and directions in which it slides are pinned. That can leave one cell's modulus a fifth too high. The moduli are Voigt's averages, an upper bound. Neighbours are counted within 1.32 times the cation's usual distance to its three nearest anions, and their means are over the cations. The mean bond length averages each kind of bond's median. The formation energy is from the elements' crystals and molecules, whose runs had their own cutoff and k-meshes, with no correction. The electrons' responses are plain r²SCAN's. The spectrum is of independent electrons on a finer mesh, with the empty bands raised by HSE06's shift. Tauc's line is fitted where α is 30,000 to 200,000 per cm, and no gap is given where it ends well below the cells' lowest transitions. The index is at 633 nm, from ε∞ in a finite field, with that spectrum's dispersion.", "check_against_measurements": {"summary": "Against measurements on dense films and bulk glasses of oxides and oxynitrides, this method's mean error, and its root-mean-square error in a change, were: density 1% low and 5% (45 cases); Young's modulus 18% low and 21% (29 cases); index 1% high and 3% (34 cases); dielectric constant κ 3% low and 37% (76 cases); Tauc gap 13% low and 23% (31 cases, and 1 with no value). Over amorphous materials of all sorts, they were 1% high and 2% for 50 bond lengths, and 1% high and 13% for 53 coordination numbers. No formation energy or thermal conductivity was compared.", "properties": {"density": {"bar": "met", "least_change_taken_as_resolved": "12%"}, "Young's modulus": {"bar": "missed, with an error in a change of 21% (23% among films), against a bar of 11% and 64% for predicting no change", "least_change_taken_as_resolved": "26%"}, "refractive index": {"bar": "missed, with an error in a change of 4.1% among films, against a bar of 3.5% and 19% for predicting no change", "least_change_taken_as_resolved": "7%"}, "dielectric constant κ": {"bar": "missed, with an error in a change of 37% (45% among films), against a bar of 15% and 90% for predicting no change", "least_change_taken_as_resolved": "57%"}, "Tauc gap": {"bar": "missed, with an error in a change of 23%, against a bar of 9% and 39% for predicting no change", "least_change_taken_as_resolved": "26%"}, "mean bond length": {"bar": "missed, with an error in a change of 2.7% among films, against a bar of 2% and 22% for predicting no change", "least_change_taken_as_resolved": "4%"}, "mean coordination number": {"bar": "missed, with an error in a change of 13% (15% among films), against a bar of 10% and 69% for predicting no change", "least_change_taken_as_resolved": "17%"}}}, "atoms_in_the_cell": {"La": 3, "O": 71, "Si": 7, "Ta": 21}, "density_g_per_cm3": 6.083, "youngs_modulus_gpa": 80.805, "mean_coordination": 5.226, "mean_bond_length_angstrom": 1.945, "formation_energy_ev_per_atom": -3.064, "bulk_modulus_gpa": 55.904, "shear_modulus_gpa": 32.088, "failures": [], "structure_from_the_learned_potential": {"cubic_cell_side_angstrom": 11.499, "positions_angstrom": {"La": [[0.24, 7.03, 6.181], [9.838, 3.344, 9.254], [6.153, 1.592, 9.962]], "O": [[10.078, 0.565, 3.096], [5.242, 3.783, 2.705], [7.299, 2.234, 3.078], [1.176, 4.699, 0.603], [6.601, 4.834, 7.625], [5.187, 9.116, 5.474], [2.948, 8.419, 4.149], [4.85, 5.859, 0.972], [9.903, 3.431, 2.898], [4.725, 6.57, 3.5], [0.65, 9.199, 5.717], [2.159, 11.037, 9.01], [4.746, 3.167, 8.235], [6.047, 9.433, 11.041], [0.116, 6.957, 1.25], [4.193, 5.817, 9.065], [0.69, 2.482, 1.929], [3.973, 8.528, 9.884], [2.336, 6.319, 5.464], [11.136, 3.614, 7.47], [2.089, 1.105, 11.398], [4.613, 9.954, 7.818], [7.059, 2.239, 7.584], [6.927, 6.763, 10.96], [7.392, 4.682, 1.072], [8.248, 5.125, 9.584], [5.994, 2.071, 0.765], [5.313, 0.347, 4.044], [0.809, 7.905, 8.548], [4.589, 11.299, 9.914], [11.435, 2.675, 10.923], [7.196, 4.805, 4.164], [9.857, 6.978, 10.472], [8.357, 1.976, 5.378], [4.096, 0.683, 7.285], [4.783, 11.257, 1.378], [3.058, 10.782, 5.3], [9.628, 4.246, 5.438], [9.708, 9.338, 8.631], [2.552, 6.544, 1.93], [11.389, 2.17, 5.166], [4.986, 6.002, 5.852], [9.078, 0.487, 7.382], [8.477, 1.48, 9.746], [5.539, 3.328, 5.654], [6.694, 0.01, 6.268], [2.463, 10.054, 0.065], [4.352, 8.412, 1.538], [9.202, 1.711, 0.835], [9.031, 6.959, 1.682], [3.659, 3.387, 0.514], [3.265, 7.857, 7.253], [1.349, 0.119, 3.62], [0.121, 9.346, 10.914], [10.532, 7.234, 4.214], [11.312, 11.47, 0.756], [11.031, 0.14, 9.528], [8.959, 10.639, 11.059], [0.61, 9.097, 2.887], [2.673, 3.804, 6.638], [2.248, 3.284, 9.693], [6.403, 7.598, 8.579], [1.844, 5.679, 8.234], [7.226, 10.597, 8.921], [9.594, 9.506, 2.134], [3.292, 4.234, 4.207], [9.774, 4.504, 0.077], [5.861, 4.161, 10.385], [7.54, 11.276, 1.955], [1.983, 6.852, 10.807], [0.657, 4.596, 5.189]], "Si": [[1.48, 6.277, 0.754], [5.974, 3.418, 7.19], [4.13, 6.872, 2.004], [3.685, 11.185, 8.514], [7.812, 1.093, 6.596], [11.035, 3.6, 5.885], [2.283, 4.702, 5.335]], "Ta": [[1.67, 9.781, 4.331], [8.504, 6.036, 0.181], [10.41, 3.037, 1.022], [6.484, 5.737, 9.337], [0.117, 1.43, 3.449], [8.415, 3.396, 4.108], [5.219, 4.724, 4.337], [5.891, 9.302, 9.169], [10.612, 7.938, 2.53], [6.16, 0.865, 2.378], [4.862, 11.01, 5.765], [9.473, 11.166, 1.277], [10.837, 8.315, 9.666], [1.064, 11.137, 10.758], [4.029, 7.587, 5.525], [1.937, 2.975, 0.083], [4.312, 9.83, 0.31], [2.754, 7.283, 9.065], [3.103, 4.273, 8.406], [9.202, 11.259, 9.193], [5.587, 4.095, 0.859]]}}, "structure_relaxed_by_dft": {"cubic_cell_side_angstrom": 11.485, "positions_angstrom": {"La": [[0.237, 7.034, 6.146], [9.843, 3.338, 9.259], [6.143, 1.565, 9.928]], "O": [[10.056, 0.544, 3.125], [5.247, 3.686, 2.716], [7.346, 2.233, 3.047], [1.131, 4.689, 0.591], [6.614, 4.821, 7.619], [5.188, 9.103, 5.455], [2.95, 8.424, 4.12], [4.863, 5.839, 1.012], [9.995, 3.344, 2.946], [4.709, 6.56, 3.517], [0.661, 9.213, 5.691], [2.139, 11.026, 8.999], [4.741, 3.16, 8.232], [6.045, 9.402, 11.025], [0.115, 6.979, 1.213], [4.187, 5.814, 9.045], [0.729, 2.479, 1.912], [3.965, 8.54, 9.861], [2.349, 6.305, 5.426], [11.142, 3.656, 7.473], [2.114, 1.094, 11.403], [4.598, 9.943, 7.787], [7.04, 2.22, 7.576], [6.873, 6.743, 10.959], [7.395, 4.654, 1.088], [8.21, 5.098, 9.622], [5.991, 2.064, 0.738], [5.316, 0.376, 4.05], [0.812, 7.901, 8.533], [4.572, 11.239, 9.91], [11.427, 2.639, 10.912], [7.191, 4.808, 4.137], [9.821, 6.974, 10.448], [8.344, 1.986, 5.371], [4.112, 0.697, 7.297], [4.776, 11.25, 1.373], [3.068, 10.785, 5.279], [9.621, 4.246, 5.434], [9.689, 9.344, 8.645], [2.539, 6.506, 1.931], [11.379, 2.153, 5.201], [4.973, 5.966, 5.856], [9.084, 0.501, 7.378], [8.455, 1.499, 9.735], [5.541, 3.313, 5.646], [6.708, 11.479, 6.252], [2.452, 10.037, 0.068], [4.34, 8.394, 1.54], [9.181, 1.736, 0.843], [9.014, 6.955, 1.67], [3.65, 3.41, 0.541], [3.267, 7.843, 7.226], [1.349, 0.16, 3.602], [0.119, 9.34, 10.922], [10.525, 7.216, 4.188], [11.282, 11.483, 0.76], [11.013, 0.154, 9.531], [8.927, 10.661, 11.058], [0.613, 9.101, 2.857], [2.674, 3.789, 6.62], [2.24, 3.265, 9.695], [6.402, 7.589, 8.57], [1.848, 5.676, 8.205], [7.206, 10.62, 8.918], [9.578, 9.507, 2.116], [3.295, 4.206, 4.18], [9.781, 4.517, 0.093], [5.821, 4.147, 10.38], [7.51, 11.27, 1.961], [1.99, 6.835, 10.785], [0.661, 4.586, 5.163]], "Si": [[1.472, 6.266, 0.74], [5.968, 3.412, 7.187], [4.111, 6.861, 2.014], [3.664, 11.162, 8.502], [7.813, 1.094, 6.588], [11.03, 3.598, 5.886], [2.288, 4.685, 5.312]], "Ta": [[1.673, 9.797, 4.297], [8.474, 6.019, 0.172], [10.421, 3.05, 1.027], [6.439, 5.727, 9.336], [0.096, 1.463, 3.451], [8.422, 3.394, 4.094], [5.221, 4.703, 4.322], [5.877, 9.294, 9.154], [10.59, 7.937, 2.505], [6.135, 0.891, 2.378], [4.865, 11.0, 5.773], [9.438, 11.195, 1.304], [10.826, 8.308, 9.666], [1.046, 11.135, 10.76], [4.035, 7.568, 5.489], [1.935, 2.96, 0.109], [4.303, 9.814, 0.306], [2.747, 7.285, 9.034], [3.09, 4.254, 8.396], [9.182, 11.246, 9.195], [5.583, 4.071, 0.871]]}}, "run_times": ["melt and quench on the learned potential PET-MAD-S 1.6 (with VASP's single points, to correct its pressure), 6 runs (99 to 103 atoms): 4,128 to 11,709 s each on 4 vCPUs (AMD EPYC, Intel Xeon).", "r²SCAN+rVV10 relaxation in VASP, 6 runs (99 to 103 atoms): 502 to 5,236 s each on 16 vCPUs (AMD EPYC, Intel Xeon).", "r²SCAN response to a field in VASP, 4 runs (99 to 103 atoms): 1,619 to 3,616 s each on 16 vCPUs (AMD EPYC, Intel Xeon).", "r²SCAN+rVV10 force constants in VASP, 4 runs (99 to 103 atoms): 609 to 1,297 s each on 16 vCPUs (AMD EPYC, Intel Xeon).", "r²SCAN+rVV10 elastic constants in VASP, 6 runs (99 to 103 atoms): 910 to 2,158 s each on 16 vCPUs (AMD EPYC, Intel Xeon).", "HSE06 levels in VASP, 4 runs (99 to 103 atoms): 276 to 461 s each on 16 vCPUs (AMD EPYC, Intel Xeon).", "r²SCAN optical spectrum in VASP, 4 runs (99 to 103 atoms): 559 to 993 s each on 16 vCPUs (AMD EPYC, Intel Xeon)."]}